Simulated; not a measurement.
{"series": "Re through openings in monolayer 1H-WS₂", "what_changes": "the opening", "about": "These values are gathered from the members' own records, and the series may have further members that aren't given here. A pair of members is compared in the methods that have both. The methods disagree on it if two put it in opposite orders, each by more than any stated margin, and it's otherwise too close to tell if one is within that margin. Signs are counted likewise. A percentage is null where the mean size is within the margin. Agreement between methods doesn't show that they're right.", "quantities": [{"quantity": "the barrier for one neutral atom to pass through, from where it lands on the upper face (0 where it falls into the opening; a low one can hide a deep trap, as it leaves out the energy to get away), in eV", "methods_and_checks": ["Plane-wave PAW DFT in our DFT code, on a neutral, free-standing sheet. r²SCAN+rVV10 (in TaS₂ and NbS₂, rev-vdW-DF2) relaxed the minima and paths, which the learned potential PET-MAD-S 1.6 proposed, and the other functionals are single points at its structures. The barriers are unchecked, as we found no measured one for a metal's passage through a known opening. Against related measurements, mostly on supported sheets or bulk crystals, r²SCAN+rVV10 missed two of our marks. Taking a top under the free atom's energy plus 0.3 eV as passable, it gave 4 of 5 reported outcomes (3 of them inferred with DFT's help), but not the only one that was blocked, Au at bilayer silica. For K on graphene it gave a binding 46% (0.46 eV) stronger, and a height just over 7% lower, than those on graphite, against marks of 25% and 7%. It met our marks on 6 bond lengths in graphene's holes (1.2% off on average; 4 are EXAFS fits of N-doped carbon powders) and on adatoms' sites and magnetism (5 of 6 right, but not Co's site). The search can miss a lower path or minimum. A second one, with other random starts and twice the effort, moved 5 of 58 random cases' barriers by over 0.1 eV: one down by 0.4 eV (53%), and four up by 8 to 14%. Another learned potential led DFT to a barrier over 0.1 eV lower in 2 of 27 (by 4 to 5%), and to such a deeper minimum in 1 of 28 (by 7% of its binding). Cells about twice as large moved 10 barriers by 0.05 eV on average (1.5% of their mean, but 45% of the smallest), and their binding energies by up to 7%, though the cases that depend most on the k-mesh weren't among them. In 4 cases VASP, on the same structures, differed by up to 0.02 eV in the barrier (at most 8%) and up to 0.13 eV in the binding energy (29% of that one)."], "members": [{"member": "O in place of one S of the upper face", "note": "From above the atom can stop at a height of 2.1 Å, but a way that never rises more than 0.1 eV above that leads on to a minimum that is 0.73 eV lower, in r²SCAN+rVV10 on the coarser k-mesh, if the spin changes freely. So that minimum is taken as the landing. From below the atom can stop at a height of -2.8 Å, but a way that never rises more than 0.1 eV above that leads on to a minimum that is 1.44 eV lower, in r²SCAN+rVV10 on the coarser k-mesh, if the spin changes freely. So that minimum is taken as the landing.", "r²SCAN+rVV10": 2.97, "HSE06+rVV10": 2.73, "rev-vdW-DF2": 3.14, "RPBE": 3.35}, {"member": "no defect", "note": "A trap lies on the path, out of which the atom has to climb about 2.3 eV in r²SCAN+rVV10, more than the barrier from above. In r²SCAN+rVV10 the cell's moment is 3 μB at the upper landing and 1 at the top, so the barrier assumes that the spin changes freely on the way.", "r²SCAN+rVV10": 2.15, "HSE06+rVV10": 1.85, "rev-vdW-DF2": 2.18, "RPBE": 2.61}, {"member": "one S vacancy in the upper face", "note": "On the way from below the atom meets a trap, out of which it has to climb about 2.9 eV in r²SCAN+rVV10, more than the barrier from that side.", "r²SCAN+rVV10": 4.32, "HSE06+rVV10": 4.46, "rev-vdW-DF2": 4.22, "RPBE": 4.03}, {"member": "one W vacancy", "note": "From above the atom relaxes as far as it does from below, so no barrier was found on the way in. What holds it back is the depth of its minimum. In r²SCAN+rVV10 the opening holds the atom 11.7 eV more tightly than the perfect sheet does, so getting away costs more than passing.", "r²SCAN+rVV10": 0.0}, {"member": "two S vacancies, one in each face and as close as they can be", "note": "In r²SCAN+rVV10 the cell's moment is 3 μB at the upper landing and 1 at the top, so the barrier assumes that the spin changes freely on the way. In r²SCAN+rVV10 the opening holds the atom 3.2 eV more tightly than the perfect sheet does, so getting away costs more than passing.", "r²SCAN+rVV10": 2.93, "HSE06+rVV10": 3.02, "rev-vdW-DF2": 2.65, "RPBE": 3.12}, {"member": "two neighbouring S vacancies in the upper face", "note": "On the way from below the atom meets a trap, out of which it has to climb about 3.1 eV in r²SCAN+rVV10, more than the barrier from that side. In r²SCAN+rVV10 the cell's moment is 3 μB at the upper landing and 1 at the top, so the barrier assumes that the spin changes freely on the way.", "HSE06+rVV10": 3.74, "rev-vdW-DF2": 3.41, "RPBE": 3.81}, {"member": "a vacancy of one W and three of its S neighbours (cut from the upper face)", "note": "From above the atom relaxes as far as it does from below, so no barrier was found on the way in. What holds it back is the depth of its minimum. In r²SCAN+rVV10 the opening holds the atom 7.4 eV more tightly than the perfect sheet does, so getting away costs more than passing.", "r²SCAN+rVV10": 0.0}, {"member": "two neighbouring empty S columns", "note": "A trap lies on the path, out of which the atom has to climb about 1.7 eV in r²SCAN+rVV10, more than the barrier from above. In r²SCAN+rVV10 the opening holds the atom 4.1 eV more tightly than the perfect sheet does, so getting away costs more than passing.", "HSE06+rVV10": 1.54, "rev-vdW-DF2": 1.67, "RPBE": 1.63}, {"member": "a vacancy of one W and all its six S neighbours", "note": "From above the atom relaxes as far as it does from below, so no barrier was found on the way in. What holds it back is the depth of its minimum. In r²SCAN+rVV10 the opening holds the atom 7.4 eV more tightly than the perfect sheet does, so getting away costs more than passing. ", "r²SCAN+rVV10": 0.0}]}, {"quantity": "the atom's binding energy in the deepest minimum that was found at the opening with the sheet's atoms in their places, from the free atom (positive where it binds), in eV", "methods_and_checks": ["Plane-wave PAW DFT in our DFT code, on a neutral, free-standing sheet. r²SCAN+rVV10 (in TaS₂ and NbS₂, rev-vdW-DF2) relaxed the minima and paths, which the learned potential PET-MAD-S 1.6 proposed, and the other functionals are single points at its structures. The barriers are unchecked, as we found no measured one for a metal's passage through a known opening. Against related measurements, mostly on supported sheets or bulk crystals, r²SCAN+rVV10 missed two of our marks. Taking a top under the free atom's energy plus 0.3 eV as passable, it gave 4 of 5 reported outcomes (3 of them inferred with DFT's help), but not the only one that was blocked, Au at bilayer silica. For K on graphene it gave a binding 46% (0.46 eV) stronger, and a height just over 7% lower, than those on graphite, against marks of 25% and 7%. It met our marks on 6 bond lengths in graphene's holes (1.2% off on average; 4 are EXAFS fits of N-doped carbon powders) and on adatoms' sites and magnetism (5 of 6 right, but not Co's site). The search can miss a lower path or minimum. A second one, with other random starts and twice the effort, moved 5 of 58 random cases' barriers by over 0.1 eV: one down by 0.4 eV (53%), and four up by 8 to 14%. Another learned potential led DFT to a barrier over 0.1 eV lower in 2 of 27 (by 4 to 5%), and to such a deeper minimum in 1 of 28 (by 7% of its binding). Cells about twice as large moved 10 barriers by 0.05 eV on average (1.5% of their mean, but 45% of the smallest), and their binding energies by up to 7%, though the cases that depend most on the k-mesh weren't among them. In 4 cases VASP, on the same structures, differed by up to 0.02 eV in the barrier (at most 8%) and up to 0.13 eV in the binding energy (29% of that one)."], "members": [{"member": "O in place of one S of the upper face", "note": "In r²SCAN+rVV10 a minimum with an atom of the sheet out of its place lies 0.46 eV deeper.", "r²SCAN+rVV10": 2.48, "HSE06+rVV10": 2.17, "rev-vdW-DF2": 2.68, "RPBE": 1.53}, {"member": "no defect", "note": "In r²SCAN+rVV10 a minimum with an atom of the sheet out of its place lies 1.6 eV deeper.", "r²SCAN+rVV10": 1.33, "HSE06+rVV10": 1.05, "rev-vdW-DF2": 1.65, "RPBE": 0.54}, {"member": "one S vacancy in the upper face", "r²SCAN+rVV10": 4.67, "HSE06+rVV10": 4.6, "rev-vdW-DF2": 4.53, "RPBE": 3.52}, {"member": "one W vacancy", "r²SCAN+rVV10": 12.82, "HSE06+rVV10": 13.22, "rev-vdW-DF2": 12.65, "RPBE": 11.42}, {"member": "two S vacancies, one in each face and as close as they can be", "r²SCAN+rVV10": 4.33, "HSE06+rVV10": 4.27, "rev-vdW-DF2": 4.23, "RPBE": 3.26}, {"member": "two neighbouring S vacancies in the upper face", "r²SCAN+rVV10": 4.86, "HSE06+rVV10": 4.72, "rev-vdW-DF2": 4.8, "RPBE": 3.79}, {"member": "a vacancy of one W and three of its S neighbours (cut from the upper face)", "r²SCAN+rVV10": 8.59, "HSE06+rVV10": 8.44, "rev-vdW-DF2": 8.74, "RPBE": 7.83}, {"member": "two neighbouring empty S columns", "note": "In its deepest minimum the guest has taken the site of one W, which it has pushed 1.8 Å away. That minimum still counts, as that atom keeps at least half of its bonds.", "r²SCAN+rVV10": 5.25, "HSE06+rVV10": 5.07, "rev-vdW-DF2": 5.36, "RPBE": 4.17}, {"member": "a vacancy of one W and all its six S neighbours", "r²SCAN+rVV10": 8.54, "HSE06+rVV10": 8.1, "rev-vdW-DF2": 8.77, "RPBE": 7.95}], "agreement": {"margin": 0.1, "all methods": {"on_each_member's_sign": {"agree": 9, "disagree": 0}, "on_each_pair's_order": {"agree": 35}}, "HSE06+rVV10 against r²SCAN+rVV10": {"on_each_member's_sign": {"agree": 9, "disagree": 0}, "on_each_pair's_order": {"agree": 35, "disagree": 0}, "mean_difference": -0.137, "mean_absolute_difference_as_percent_of_the_mean_size": 3.8, "mean_absolute_difference_in_changes_between_members_as_percent_of_their_mean_size": 6.2}, "rev-vdW-DF2 against r²SCAN+rVV10": {"on_each_member's_sign": {"agree": 9, "disagree": 0}, "on_each_pair's_order": {"agree": 35, "disagree": 0}, "mean_difference": 0.06, "mean_absolute_difference_as_percent_of_the_mean_size": 2.8, "mean_absolute_difference_in_changes_between_members_as_percent_of_their_mean_size": 5.3}, "RPBE against r²SCAN+rVV10": {"on_each_member's_sign": {"agree": 9, "disagree": 0}, "on_each_pair's_order": {"agree": 35, "disagree": 0}, "mean_difference": -0.984, "mean_absolute_difference_as_percent_of_the_mean_size": 16.8, "mean_absolute_difference_in_changes_between_members_as_percent_of_their_mean_size": 7.0}}}]}